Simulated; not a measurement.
{"formula": "Sn2Nb2O7", "space_group": "C2/m", "property": "electric field gradients and quadrupole couplings", "method": {"name": "r²SCAN", "program": "dft", "known_error": "In our tests on 74 crystals, 83 quadrupole couplings of various elements lay typically 10% from the measured ones, and within 25% four times in five, though small ones can be far off."}, "notes": ["The gradients are for atoms at rest. Vzz is the tensor's principal value of largest size. A coupling is the size of eQVzz/h, for the isotope's tabulated quadrupole moment Q (Stone, IAEA, INDC(NDS)-0833, 2021). A site's number counts its element's sites in the structure's order.", "Spin–orbit coupling is left out, which can move the gradients at and beside Sn. In our tests it moved some heavy elements' by next to nothing, and Bi's in Bi₂Se₃ by over half.", "The remaining notes are on the crystal's structure and ground state.", "The gap in r²SCAN is typically 20 to 30% too narrow, by our tests."], "values": {"sites": {"Sn": {"Vzz_1e21_V_per_m2": -20.4, "asymmetry": 0.18}, "Nb": {"Vzz_1e21_V_per_m2": -5.65, "asymmetry": 0.78, "Vzz_axis": "at 83° to its shortest bond (to O)", "isotope": "93Nb", "quadrupole_coupling_size_MHz": 43.7, "highest_NQR_line_MHz": 6.91}, "O1": {"Vzz_1e21_V_per_m2": 4.26, "asymmetry": 0.36, "isotope": "17O", "quadrupole_coupling_size_MHz": 2.63, "highest_NQR_line_MHz": 0.772}, "O2": {"Vzz_1e21_V_per_m2": -4.45, "asymmetry": 0.34, "isotope": "17O", "quadrupole_coupling_size_MHz": 2.75, "highest_NQR_line_MHz": 0.808}, "O3": {"Vzz_1e21_V_per_m2": -1.81, "asymmetry": 0.78, "isotope": "17O", "quadrupole_coupling_size_MHz": 1.12, "highest_NQR_line_MHz": 0.308}}}, "structure": {"cell": {"a": 8.043, "b": 7.209, "c": 5.433, "beta": 93.94}, "sites": [["Sn", "4g", 0, 0.2641, 0], ["Nb", "4i", 0.2417, 0, 0.5007], ["O", "2c", 0, 0, 0.5], ["O", "4i", 0.3871, 0, 0.7972], ["O", "8j", 0.1977, 0.3111, 0.7021]], "relaxed_in": "r²SCAN", "starting_structure": "a calculated one from the Alexandria database"}, "ground_state": {"method": "r²SCAN", "program": "dft", "energy_above_hull_meV_per_atom": 100, "magnetic_order": "none"}, "notes_on_the_results": {"notes": ["By Löwdin's projections, Nb's d orbitals hold 3.08 electrons, and dxy + dx²−y² − (dxz + dyz)/2 − dz² is 0.00, with z along the axis of Vzz. These counts move charge from anions to cations, so they compare only between sites with like neighbours, and to about 0.03 electron. A positive imbalance makes Vzz more positive, but uneven p orbitals, which aren't counted, often outweigh it."]}, "run_times": {"this_property": ["r²SCAN single point with electric field gradients (11 atoms, 250 k-points): 17 s on 4 vCPUs (AMD EPYC).", "r²SCAN single point (11 atoms, 250 k-points): 19 s on 4 vCPUs (AMD EPYC).", "Together these used 2.4 vCPU-minutes."]}}